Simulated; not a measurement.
{"formula": "FeNiPd", "space_group": "C2/m", "property": "band gap", "method": {"name": "HSE06, without phonons or spin–orbit coupling", "program": "dft", "known_error": "In our tests HSE06 closed several narrow gaps, of up to 0.3 eV, and an optical one of 0.75 eV. A zero can also be false where the real crystal has a lower symmetry."}, "notes": ["The remaining notes are on the crystal's structure and ground state.", "r²SCAN puts the magnetic metals Cr, Fe and Co too low in energy beside many of their compounds, so one that has been made can seem unstable, most of all where that element is among its competing phases.", "r²SCAN can give a metal moments that are too large, or that the real one lacks, and can choose the wrong order."], "values": {"band_gap_eV": 0.0}, "structure": {"cell": {"a": 8.494, "b": 3.548, "c": 5.329, "beta": 109.28}, "sites": [["Fe", "4i", 0.0022, 0, 0.2648], ["Ni", "4i", 0.3408, 0, 0.4276], ["Pd", "4i", 0.3327, 0, 0.9034]], "relaxed_in": "r²SCAN", "starting_structure": "a calculated one from the Alexandria database"}, "ground_state": {"method": "r²SCAN", "program": "dft", "energy_above_hull_meV_per_atom": 57, "band_gap_eV": 0.0, "magnetic_order": "ferromagnetic"}, "notes_on_the_results": {"notes": ["Neither spin has a gap at the Fermi level in HSE06."]}, "run_times": {"this_property": ["HSE06 single point with band energies (6 atoms, 240 k-points, bands at 13 k-points, spin-polarised): 63 s on 16 vCPUs (AMD EPYC).", "HSE06 single point (6 atoms, 240 k-points, spin-polarised): 30 s on 16 vCPUs (AMD EPYC).", "Together these used 25 vCPU-minutes."]}}